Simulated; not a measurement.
{"film": "amorphous In–Ga–Zn oxide (In:Ga:Zn = 4:2:3)", "defect": "one added H", "method": "Plane-wave PAW DFT in VASP 6.6.1, with the potentials In_d, Ga_d_GW, Zn, O and H, at 450 eV, in a periodic amorphous cell of about 72 metal atoms, made self-consistent at the one k-point (¼, ¼, ¼). Each run begins with a rough one in PBEsol, which in a charged cell gives a BRMIX warning, as it starts from neutral atoms. Every run is a single point at a structure that r²SCAN relaxed in our DFT code, in a cell that a learned potential had quenched. A defect's structure is a minimum from a search about one site. It needn't be the lowest there, nor its charge the stable one. The cell has one defect for about 100 O, and a uniform background cancels any charge. Its O are matched to the perfect film's by the least movement, which also names any vacant site, and a distance from the defect is from the nearest of that site and its H. The O K edge is the absorption of X-rays by one O's 1s electron, in the dipole approximation, as the mean of three polarisations. The cell is made self-consistent, without spin, with a whole 1s electron or half of one taken from that O and from the cell, in the meta-GGA r²SCAN or LAK. With that density held, the empty levels are found at four special k-points. A line's energy is its level, plus the cost in total energy of the whole hole in the same functional, plus one constant for each method, which puts crystalline ZnO's highest peak at 537.6 eV, the median of seven published spectra, which span 1.1 eV. Lines are Gaussians, 1 eV wide at half height, and there are no vibrations or excitations of a second electron. Everything is for 528 to 548 eV. The edge is where the cross-section first reaches 0.25 Mb, the mean energy is weighted by it, and a peak is a maximum that stands out by 3% of the highest. An initial-state shift is the depth of r²SCAN's 1s level with no hole, less the mean in the perfect cell. For that, the levels of the half of the atoms that lie furthest from the defect are aligned with the perfect cell's. The O is the hydroxyl's, or at a vacancy the one within 4 Å whose level the vacancy changes most, up or down. It's compared with the O at the same site of the perfect film. A film's spectrum would be the mean over all its O. The initial-state shifts aren't corrected for the charged defect's periodic images or background. In, Ga and Zn count as bonded to O within 2.65, 2.35 and 2.5 Å, and to H within 2.45, 2.2 and 2.25, and H to O within 1.3.", "film's_making": "The film is modelled by 6 cubic, periodic and stoichiometric cells of 168 atoms, with no surface and no hydrogen of their own. A learned potential cooled each from a melt, at 10 K/ps from 1,900 to 700 K, at no pressure. 2 more of this film's cells were dropped for beginning to crystallise. r²SCAN relaxed the cells to zero pressure, though a cube keeps a shear stress of about 1 GPa, and aged them: it put a vacancy (neutral, and +2) or a proton at each O, or a hydride beside each metal atom, relaxed, undid that and relaxed again, and kept any form that was over 0.04 eV lower with no O–O or metal–metal bond. A wider search can still find lower ones. A sputtered or ALD film isn't made so, and its structure may differ.", "known_errors": "At three sites in r²SCAN with a whole hole, a 3×3×3 mesh in place of the four k-points changed the cross-section by 1% on average, and moved the edge and peaks by at most 0.1 eV, though a faint peak can come or go. No larger cell was tried, and no second code has repeated a spectrum.", "lab_check": "Six measured peaks of crystalline β-Ga₂O₃, In₂O₃ and Mg(OH)₂ were compared with our nearest ones. On the scale that we had fixed beforehand, from the highest peaks of ZnO and MgO, r²SCAN's with a whole hole were 1.0 eV off on average, or 30% of the peaks' spacing, which misses our bar of 15%. That matched different peaks of MgO, so after seeing the spectra we set the scale here on ZnO alone. On it the miss is 0.5 eV (15%) with a whole hole in either functional, which is no fresh test. Half a hole does as well on the oxides, but gives no separate first peak in the hydroxide. The heights weren't checked, and we found no measured spectrum of a film like these or of a defect.", "series": "O K edges: added H atoms in amorphous In–Ga–Zn oxide (In:Ga:Zn = 4:2:3)", "cell": {"name": "cell 6, site 136", "atoms_with_no_defect": "In32 Ga16 Zn24 O96", "side_Å": 13.03, "film's_density_g/cm³": 6.04}, "charge": "+1", "hydrogen_is": "a hydroxyl", "atoms_within_4_Å_of_the_defect_or_described_below,_by_their_numbers_in_this_cell,_xyz_in_Å": "H 168: 0.00 0.00 0.00; O 141: 0.59 -0.79 -0.01; O 100: -1.51 1.24 -0.15; Zn 59: 2.47 -0.32 0.38; In 0: -0.60 -2.41 0.79; In 31: -2.16 0.06 -1.86; O 106: -0.62 -1.19 -2.65; O 163: -1.82 -1.19 2.06; O 98: 2.52 0.24 -1.68; In 28: 1.37 -1.43 -2.39; Ga 36: -2.50 1.53 1.38; Ga 34: -0.37 -0.86 3.19; O 72: 0.75 0.60 3.22; Zn 57: -1.24 2.93 -1.31; O 136: -1.95 -2.78 -0.73; O 139: 0.62 -2.29 2.54; O 140: 3.23 0.88 1.76; In 15: 2.24 2.30 -2.09; O 151: -1.80 1.66 3.10; O 122: 2.54 -2.75 -1.34", "O": "atom 141", "is": "a hydroxyl's O", "neighbours_(and_how_many_O_each_metal_has)": "Zn at 1.98 Å (4 O), In at 2.17 Å (5 O), In at 2.58 Å (5 O); H at 0.982 Å", "from_the_defect_Å": 0.98, "in_the_perfect_film": "Zn at 1.87 Å (4 O), In at 2.04 Å (5 O), In at 2.12 Å (5 O)", "moved_from_there_Å": 0.58, "initial-state_shift_in_r²SCAN_eV": 1.19, "of_which_the_change_from_the_perfect_film_eV": 1.54, "absorption_in_the_perfect_film": {"cross-section_in_Mb_at_every_0.5_eV_from_528_eV": {"r²SCAN, whole hole": "0.00 0.00 0.00 0.00 0.00 0.03 0.13 0.30 0.48 0.67 0.76 0.73 0.67 0.71 0.80 0.77 0.71 0.70 0.76 0.81 0.73 0.62 0.54 0.46 0.42 0.40 0.38 0.36 0.36 0.39 0.43 0.47 0.47 0.47 0.49 0.48 0.45 0.43 0.43 0.40 0.36", "r²SCAN, half a hole": "0.00 0.00 0.00 0.01 0.03 0.10 0.20 0.32 0.47 0.60 0.67 0.68 0.70 0.84 0.93 0.87 0.79 0.80 0.88 0.93 0.91 0.83 0.71 0.63 0.57 0.52 0.46 0.43 0.43 0.45 0.50 0.52 0.51 0.55 0.57 0.56 0.54 0.54 0.50 0.44 0.42", "LAK, whole hole": "0.00 0.00 0.00 0.00 0.01 0.05 0.17 0.35 0.52 0.69 0.72 0.68 0.69 0.75 0.78 0.72 0.67 0.69 0.77 0.77 0.67 0.58 0.49 0.43 0.41 0.38 0.37 0.35 0.35 0.38 0.42 0.45 0.46 0.46 0.49 0.48 0.45 0.43 0.42 0.39 0.36"}, "peaks_in_eV_(and_Mb)": {"r²SCAN, whole hole": "533.0 (0.76), 535.1 (0.80), 537.4 (0.81), 545.2 (0.49)", "r²SCAN, half a hole": "535.0 (0.93), 537.6 (0.93), 545.0 (0.57)", "LAK, whole hole": "532.8 (0.73), 534.9 (0.79), 537.2 (0.79), 545.2 (0.49)"}, "edge_eV": {"r²SCAN, whole hole": 531.35, "r²SCAN, half a hole": 531.21, "LAK, whole hole": 531.22}, "mean_energy_eV": {"r²SCAN, whole hole": 538.73, "r²SCAN, half a hole": 538.91, "LAK, whole hole": 538.68}}, "absorption_with_the_defect": {"cross-section_in_Mb_at_every_0.5_eV_from_528_eV": {"r²SCAN, whole hole": "0.00 0.00 0.00 0.00 0.00 0.00 0.00 0.00 0.01 0.04 0.14 0.33 0.55 0.72 0.79 0.73 0.79 1.02 1.26 1.42 1.47 1.32 1.03 0.79 0.62 0.52 0.46 0.42 0.41 0.41 0.40 0.37 0.34 0.32 0.32 0.31 0.30 0.31 0.36 0.40 0.41", "r²SCAN, half a hole": "0.00 0.00 0.00 0.00 0.00 0.00 0.00 0.00 0.02 0.08 0.18 0.30 0.42 0.52 0.55 0.58 0.65 0.81 0.90 0.88 1.00 1.32 1.58 1.50 1.23 0.96 0.76 0.66 0.62 0.59 0.55 0.49 0.43 0.40 0.38 0.37 0.36 0.40 0.43 0.45 0.45", "LAK, whole hole": "0.00 0.00 0.00 0.00 0.00 0.00 0.00 0.00 0.01 0.04 0.14 0.35 0.56 0.73 0.80 0.75 0.84 1.05 1.24 1.40 1.43 1.23 0.94 0.74 0.61 0.51 0.46 0.43 0.41 0.40 0.38 0.36 0.32 0.32 0.32 0.31 0.30 0.31 0.35 0.39 0.41"}, "peaks_in_eV_(and_Mb)": {"r²SCAN, whole hole": "534.9 (0.79), 537.9 (1.48)", "r²SCAN, half a hole": "539.1 (1.59)", "LAK, whole hole": "534.9 (0.80), 537.8 (1.44)"}, "edge_eV": {"r²SCAN, whole hole": 533.31, "r²SCAN, half a hole": 533.29, "LAK, whole hole": 533.29}, "mean_energy_eV": {"r²SCAN, whole hole": 539.18, "r²SCAN, half a hole": 539.88, "LAK, whole hole": 539.13}}, "change_from_the_perfect_film_eV": {"edge": {"r²SCAN, whole hole": 1.96, "r²SCAN, half a hole": 2.08, "LAK, whole hole": 2.06}, "mean energy": {"r²SCAN, whole hole": 0.45, "r²SCAN, half a hole": 0.97, "LAK, whole hole": 0.46}}, "run_times": ["r²SCAN ground state, with core levels and field gradients, in VASP, 2 runs (168 to 169 atoms): 496 to 647 s each on 16 vCPUs (AMD EPYC).", "r²SCAN single point with a core hole, and its absorption at that density, in VASP, 2 runs (168 to 169 atoms): 2,346 to 2,492 s each on 16 vCPUs (AMD EPYC, Intel Xeon).", "r²SCAN single point with half a core hole, and its absorption at that density, in VASP, 2 runs (168 to 169 atoms): 2,352 to 2,707 s each on 16 vCPUs (AMD EPYC).", "LAK single point with a core hole, and its absorption at that density, in VASP, 2 runs (168 to 169 atoms): 1,872 to 2,722 s each on 16 vCPUs (AMD EPYC).", "LAK ground state, with core levels and field gradients, in VASP, 2 runs (168 to 169 atoms): 709 to 815 s each on 16 vCPUs (AMD EPYC, Intel Xeon)."]}